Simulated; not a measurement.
{"formula": "Mg2SiO4", "space_group": "Pnma", "property": "the elastic constants, and the bulk, shear and Young's moduli, in a hybrid", "method": {"name": "small strains in a hybrid, starting from the crystal as relaxed in r²SCAN0", "program": "dft", "run_in": "r²SCAN0", "as_run": ["The DFT code strained the relaxed crystal in r²SCAN0. Its stresses are corrected for a coarse k-mesh by runs of r²SCAN."], "in_general": "The crystal is strained slightly along each independent direction, in the hybrid that relaxed it and its own magnetic order. Each cell's atoms are relaxed on a coarse k-mesh, and r²SCAN's change of stress on a fine one corrects for that, except in a magnetic or correlated insulator, or where a strain nearly closes r²SCAN's gap. The moduli are Hill's means at 0 K. The DFT code relaxes the crystal and each strained cell's atoms, and gives the stresses. Our own scripts combine them and fit the constants."}, "notes": ["The DFT code strained the relaxed crystal in r²SCAN0. Its stresses are corrected for a coarse k-mesh by runs of r²SCAN."], "structure": {"cell": {"a": 10.12, "b": 5.937, "c": 4.724}, "sites": [["Mg", "4a", 0, 0, 0], ["Mg", "4c", 0.2233, 0.25, 0.4913], ["Si", "4c", 0.4062, 0.25, 0.926], ["O", "4c", 0.0534, 0.25, 0.7217], ["O", "4c", 0.4086, 0.25, 0.2659], ["O", "8d", 0.1629, 0.5327, 0.2766]], "relaxed_in": "r²SCAN0", "starting_structure": "a measured one from the Crystallography Open Database"}, "values": {"bulk_modulus_in_GPa": 139, "shear_modulus_in_GPa": 88, "Young's_modulus_in_GPa": 218}, "notes_on_the_results": {"notes": ["Elastic constants in GPa (atoms relaxed under strains of about 1%, x along a and y in the plane of a and b): C₁₁ = 216, C₁₂ = 76.9, C₁₃ = 72.9, C₂₂ = 252, C₂₃ = 74.6, C₃₃ = 352, C₄₄ = 88.6, C₅₅ = 88.6, C₆₆ = 73.3.", "A polycrystal, by Hill's mean: bulk modulus 139 GPa, shear modulus 88.3 GPa, Young's modulus 218 GPa, Poisson's ratio 0.24.", "Held at the hybrid's lattice and not its own, and with its atoms relaxed, r²SCAN gives a bulk modulus of 143 GPa and a shear modulus of 87.8 GPa."]}, "run_times": {"this_calculation": ["r²SCAN relaxation in a fixed cell for the elastic constants, 7 runs (28 atoms, 90 k-points): from 12 s (4 steps) to 29 s (5 steps) on 16 vCPUs, summing to 2.3 min.", "r²SCAN0 relaxation in a fixed cell for the elastic constants, 6 runs (28 atoms, 18 k-points): from 18 s (3 steps) to 74 s (4 steps) on 16 vCPUs, summing to 3.0 min.", "r²SCAN single point for the elastic constants, 6 runs (28 atoms, 18 k-points): 5 to 17 s each on 4 vCPUs, summing to 52 s.", "r²SCAN single point for the elastic constants, 6 runs (28 atoms, 90 k-points): 5 to 26 s each on 16 vCPUs, summing to 61 s.", "Together these used 1.7 vCPU-hours."]}}